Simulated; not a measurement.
{"series": "Hf0.5Zr0.5O2 with 2 X on cation sites and 2 H on anion sites, in a cell of 32 formula units, stress-free", "what_changes": "the element X", "about": "These values are gathered from the members' own records, and the series may have further members that aren't given here. A pair of members is compared in the methods that have both. The methods disagree on it if two put it in opposite orders, each by more than any stated margin, and it's otherwise too close to tell if one is within that margin. Signs are counted likewise. A percentage is null where the mean size is within the margin. Agreement between methods doesn't show that they're right.", "quantities": [{"quantity": "the monoclinic (P2₁/c) phase's energy over the polar phase's, in meV per formula unit", "methods_and_checks": ["DFT, from structures that the learned potential PET-MAD proposed. Each semilocal functional has its own relaxations, and any other method is a single point on those of r²SCAN+rVV10. The nearest checks against measurements follow, for r²SCAN+rVV10. The tetragonal phase's energy over the monoclinic's at 0 K, against the heats of that change in hot HfO2 and ZrO2: 28% too high on 2 values (mark 30%); the change is 98% off. This missed our marks. Whether the dopants with which one lab found a high remanent polarisation (Y, La, Sr, Ba, Nd, Sm and Er) favour polar over monoclinic HfO2, at 6.25%, more than those with a low one (Al, Ga, In, Mg, Co and Ni): 42 of 42 pairs go the right way. This met our marks. The order within either group wasn't tested. Which way HfO2's phases move with more Y, Sr, Ba, Mg or Ce, against experiment: 5 of 6 go the right way. This met our marks. The wrong one is Mg's."], "members": [{"member": "Al", "r²SCAN+rVV10": -29.4, "r²SCAN": -45.3, "PBEsol": -47.5, "LDA": -36.6, "HSE06": -58.0}, {"member": "Sc", "r²SCAN+rVV10": -43.4, "r²SCAN": -60.0, "PBEsol": -60.1, "LDA": -48.2, "HSE06": -71.1}, {"member": "Y", "r²SCAN+rVV10": -30.6, "r²SCAN": -47.5, "PBEsol": -48.1, "LDA": -35.7, "HSE06": -59.3}, {"member": "La", "r²SCAN+rVV10": -11.4, "r²SCAN": -27.1, "PBEsol": -27.7, "LDA": -14.9, "HSE06": -36.7}], "agreement": {"margin": 2.0, "all methods": {"on_each_member's_sign": {"agree": 4, "disagree": 0}, "on_each_pair's_order": {"agree": 5, "disagree": 0, "too_close_to_tell": 1}}, "r²SCAN against r²SCAN+rVV10": {"on_each_member's_sign": {"agree": 4, "disagree": 0}, "on_each_pair's_order": {"agree": 5, "disagree": 0, "too_close_to_tell": 1}, "mean_difference": -16.3, "mean_absolute_difference_as_percent_of_the_mean_size": 56.7, "mean_absolute_difference_in_changes_between_members_as_percent_of_their_mean_size": 4.4}, "PBEsol against r²SCAN+rVV10": {"on_each_member's_sign": {"agree": 4, "disagree": 0}, "on_each_pair's_order": {"agree": 5, "disagree": 0, "too_close_to_tell": 1}, "mean_difference": -17.1, "mean_absolute_difference_as_percent_of_the_mean_size": 59.8, "mean_absolute_difference_in_changes_between_members_as_percent_of_their_mean_size": 6.4}, "LDA against r²SCAN+rVV10": {"on_each_member's_sign": {"agree": 4, "disagree": 0}, "on_each_pair's_order": {"agree": 5, "disagree": 0, "too_close_to_tell": 1}, "mean_difference": -5.15, "mean_absolute_difference_as_percent_of_the_mean_size": 17.9, "mean_absolute_difference_in_changes_between_members_as_percent_of_their_mean_size": 11.7}, "HSE06 against r²SCAN+rVV10": {"on_each_member's_sign": {"agree": 4, "disagree": 0}, "on_each_pair's_order": {"agree": 5, "disagree": 0, "too_close_to_tell": 1}, "mean_difference": -27.6, "mean_absolute_difference_as_percent_of_the_mean_size": 96.1, "mean_absolute_difference_in_changes_between_members_as_percent_of_their_mean_size": 11.4}}}, {"quantity": "the tetragonal (P4₂/nmc) phase's energy over the polar phase's, in meV per formula unit", "methods_and_checks": ["DFT, from structures that the learned potential PET-MAD proposed. Each semilocal functional has its own relaxations, and any other method is a single point on those of r²SCAN+rVV10. The nearest checks against measurements follow, for r²SCAN+rVV10. The tetragonal phase's energy over the monoclinic's at 0 K, against the heats of that change in hot HfO2 and ZrO2: 28% too high on 2 values (mark 30%); the change is 98% off. This missed our marks. Whether the dopants with which one lab found a high remanent polarisation (Y, La, Sr, Ba, Nd, Sm and Er) favour polar over monoclinic HfO2, at 6.25%, more than those with a low one (Al, Ga, In, Mg, Co and Ni): 42 of 42 pairs go the right way. This met our marks. The order within either group wasn't tested. Which way HfO2's phases move with more Y, Sr, Ba, Mg or Ce, against experiment: 5 of 6 go the right way. This met our marks. The wrong one is Mg's."], "members": [{"member": "Al", "note": "Its own record lists a doubt. The cell that is listed as tetragonal is so only on average. It has distorted with the cell's own period, and only 60% of the Hf and Zr that could have eight bonds keep them. An undistorted tetragonal phase would lie higher.", "r²SCAN+rVV10": 14.0, "r²SCAN": 12.4, "PBEsol": 11.8, "LDA": 6.9, "HSE06": 11.8}, {"member": "Sc", "r²SCAN+rVV10": 49.2, "r²SCAN": 52.1, "PBEsol": 45.9, "LDA": 34.2, "HSE06": 50.7}, {"member": "Y", "note": "Its own record lists a doubt. Of the Hf and Zr that could have eight bonds in the tetragonal cell, fewer keep them in r²SCAN (57%) than in r²SCAN+rVV10 (93%). So that cell has distorted there, and part of the difference between the functionals is one of structure.", "r²SCAN+rVV10": 40.0, "PBEsol": 36.6, "LDA": 23.4, "HSE06": 42.1}, {"member": "La", "r²SCAN+rVV10": 45.8, "r²SCAN": 46.6, "PBEsol": 40.4, "LDA": 29.8, "HSE06": 45.2}]}, {"quantity": "the polar phase's gap, in eV", "methods_and_checks": ["DFT, from structures that the learned potential PET-MAD proposed. Each semilocal functional has its own relaxations, and any other method is a single point on those of r²SCAN+rVV10. The gap counts a defect's level. The nearest checks against measurements follow. The HSE06 gap, against a film of Hf0.5Zr0.5O2: 6% too high on 1 value (mark 10%). This met our marks."], "members": [{"member": "Al", "r²SCAN+rVV10": 4.49, "r²SCAN": 4.5, "PBEsol": 3.91, "LDA": 3.86, "HSE06": 5.52}, {"member": "Sc", "r²SCAN+rVV10": 4.52, "r²SCAN": 4.52, "PBEsol": 3.97, "LDA": 3.97, "HSE06": 5.61}, {"member": "Y", "r²SCAN+rVV10": 4.54, "r²SCAN": 4.54, "PBEsol": 4.0, "LDA": 4.01, "HSE06": 5.66}, {"member": "La", "r²SCAN+rVV10": 4.46, "r²SCAN": 4.48, "PBEsol": 3.92, "LDA": 3.9, "HSE06": 5.54}], "agreement": {"margin": 0.03, "all methods": {"on_each_member's_sign": {"agree": 4, "disagree": 0}, "on_each_pair's_order": {"agree": 3, "disagree": 0, "too_close_to_tell": 3}}, "r²SCAN against r²SCAN+rVV10": {"on_each_member's_sign": {"agree": 4, "disagree": 0}, "on_each_pair's_order": {"agree": 3, "disagree": 0, "too_close_to_tell": 3}, "mean_difference": 0.0075, "mean_absolute_difference_as_percent_of_the_mean_size": 0.2, "mean_absolute_difference_in_changes_between_members_as_percent_of_their_mean_size": 25.9}, "PBEsol against r²SCAN+rVV10": {"on_each_member's_sign": {"agree": 4, "disagree": 0}, "on_each_pair's_order": {"agree": 3, "disagree": 0, "too_close_to_tell": 3}, "mean_difference": -0.552, "mean_absolute_difference_as_percent_of_the_mean_size": 12.3, "mean_absolute_difference_in_changes_between_members_as_percent_of_their_mean_size": 48.1}, "LDA against r²SCAN+rVV10": {"on_each_member's_sign": {"agree": 4, "disagree": 0}, "on_each_pair's_order": {"agree": 3, "disagree": 0, "too_close_to_tell": 3}, "mean_difference": -0.568, "mean_absolute_difference_as_percent_of_the_mean_size": 12.6, "mean_absolute_difference_in_changes_between_members_as_percent_of_their_mean_size": 114.8}, "HSE06 against r²SCAN+rVV10": {"on_each_member's_sign": {"agree": 4, "disagree": 0}, "on_each_pair's_order": {"agree": 3, "disagree": 0, "too_close_to_tell": 3}, "mean_difference": 1.08, "mean_absolute_difference_as_percent_of_the_mean_size": 24.0, "mean_absolute_difference_in_changes_between_members_as_percent_of_their_mean_size": 103.7}}}, {"quantity": "the barrier to uniform reversal by the tetragonal structure, in meV per formula unit", "methods_and_checks": ["DFT, from structures that the learned potential PET-MAD proposed. Each semilocal functional has its own relaxations, and any other method is a single point on those of r²SCAN+rVV10. A barrier is its top over the starting state, so it leaves out the larger climb from any lower structure on the way. Barriers have no measured values. The nearest checks against measurements follow, for r²SCAN+rVV10. The steepest slope of a uniform reversal's energy against its polarisation, on the route where it's least, against the coercive fields along c of (111) HfO2 films with Ce, Y or Zr: 7.7 times as large on 5 values (mark 50%). This missed our marks. Films switch by nuclei and moving walls."], "members": [{"member": "Al", "r²SCAN+rVV10": 52.8, "r²SCAN": 51.3, "PBEsol": 49.9, "LDA": 51.8, "HSE06": 47.5}, {"member": "Sc", "r²SCAN+rVV10": 58.7, "r²SCAN": 60.9, "PBEsol": 55.7, "LDA": 52.6, "HSE06": 56.6}, {"member": "Y", "r²SCAN+rVV10": 57.1, "r²SCAN": 56.1, "PBEsol": 54.1, "LDA": 51.9, "HSE06": 55.2}, {"member": "La", "r²SCAN+rVV10": 65.7, "r²SCAN": 64.2, "PBEsol": 60.3, "LDA": 62.0, "HSE06": 61.2}], "agreement": {"margin": 2.0, "all methods": {"on_each_member's_sign": {"agree": 4, "disagree": 0}, "on_each_pair's_order": {"agree": 3, "disagree": 0, "too_close_to_tell": 3}}, "r²SCAN against r²SCAN+rVV10": {"on_each_member's_sign": {"agree": 4, "disagree": 0}, "on_each_pair's_order": {"agree": 5, "disagree": 0, "too_close_to_tell": 1}, "mean_difference": -0.45, "mean_absolute_difference_as_percent_of_the_mean_size": 2.6, "mean_absolute_difference_in_changes_between_members_as_percent_of_their_mean_size": 28.8}, "PBEsol against r²SCAN+rVV10": {"on_each_member's_sign": {"agree": 4, "disagree": 0}, "on_each_pair's_order": {"agree": 5, "disagree": 0, "too_close_to_tell": 1}, "mean_difference": -3.58, "mean_absolute_difference_as_percent_of_the_mean_size": 6.1, "mean_absolute_difference_in_changes_between_members_as_percent_of_their_mean_size": 18.6}, "LDA against r²SCAN+rVV10": {"on_each_member's_sign": {"agree": 4, "disagree": 0}, "on_each_pair's_order": {"agree": 3, "disagree": 0, "too_close_to_tell": 3}, "mean_difference": -4.0, "mean_absolute_difference_as_percent_of_the_mean_size": 6.8, "mean_absolute_difference_in_changes_between_members_as_percent_of_their_mean_size": 41.7}, "HSE06 against r²SCAN+rVV10": {"on_each_member's_sign": {"agree": 4, "disagree": 0}, "on_each_pair's_order": {"agree": 5, "disagree": 0, "too_close_to_tell": 1}, "mean_difference": -3.45, "mean_absolute_difference_as_percent_of_the_mean_size": 5.9, "mean_absolute_difference_in_changes_between_members_as_percent_of_their_mean_size": 31.3}}}, {"quantity": "the barrier to uniform reversal across the cation planes, in meV per formula unit", "methods_and_checks": ["DFT, from structures that the learned potential PET-MAD proposed. Each semilocal functional has its own relaxations, and any other method is a single point on those of r²SCAN+rVV10. A barrier is its top over the starting state, so it leaves out the larger climb from any lower structure on the way. Barriers have no measured values. The nearest checks against measurements follow, for r²SCAN+rVV10. The steepest slope of a uniform reversal's energy against its polarisation, on the route where it's least, against the coercive fields along c of (111) HfO2 films with Ce, Y or Zr: 7.7 times as large on 5 values (mark 50%). This missed our marks. Films switch by nuclei and moving walls."], "members": [{"member": "Al", "r²SCAN+rVV10": 159.7, "r²SCAN": 174.8, "PBEsol": 155.5, "LDA": 149.0, "HSE06": 189.9}, {"member": "Sc", "r²SCAN+rVV10": 140.6, "r²SCAN": 152.3, "PBEsol": 143.5, "LDA": 140.7, "HSE06": 170.4}, {"member": "Y", "r²SCAN+rVV10": 141.2, "r²SCAN": 153.3, "PBEsol": 145.0, "LDA": 142.2, "HSE06": 172.2}, {"member": "La", "r²SCAN+rVV10": 140.0, "r²SCAN": 150.5, "PBEsol": 141.7, "LDA": 140.7, "HSE06": 167.5}], "agreement": {"margin": 2.0, "all methods": {"on_each_member's_sign": {"agree": 4, "disagree": 0}, "on_each_pair's_order": {"agree": 3, "disagree": 0, "too_close_to_tell": 3}}, "r²SCAN against r²SCAN+rVV10": {"on_each_member's_sign": {"agree": 4, "disagree": 0}, "on_each_pair's_order": {"agree": 3, "disagree": 0, "too_close_to_tell": 3}, "mean_difference": 12.4, "mean_absolute_difference_as_percent_of_the_mean_size": 8.5, "mean_absolute_difference_in_changes_between_members_as_percent_of_their_mean_size": 23.8}, "PBEsol against r²SCAN+rVV10": {"on_each_member's_sign": {"agree": 4, "disagree": 0}, "on_each_pair's_order": {"agree": 3, "disagree": 0, "too_close_to_tell": 3}, "mean_difference": 1.05, "mean_absolute_difference_as_percent_of_the_mean_size": 2.2, "mean_absolute_difference_in_changes_between_members_as_percent_of_their_mean_size": 42.2}, "LDA against r²SCAN+rVV10": {"on_each_member's_sign": {"agree": 4, "disagree": 0}, "on_each_pair's_order": {"agree": 3, "disagree": 0, "too_close_to_tell": 3}, "mean_difference": -2.23, "mean_absolute_difference_as_percent_of_the_mean_size": 2.1, "mean_absolute_difference_in_changes_between_members_as_percent_of_their_mean_size": 59.8}, "HSE06 against r²SCAN+rVV10": {"on_each_member's_sign": {"agree": 4, "disagree": 0}, "on_each_pair's_order": {"agree": 3, "disagree": 0, "too_close_to_tell": 3}, "mean_difference": 29.6, "mean_absolute_difference_as_percent_of_the_mean_size": 20.4, "mean_absolute_difference_in_changes_between_members_as_percent_of_their_mean_size": 18.3}}}, {"quantity": "the barrier on the lowest free path found, in meV per formula unit", "methods_and_checks": ["DFT, from structures that the learned potential PET-MAD proposed. Each semilocal functional has its own relaxations, and any other method is a single point on those of r²SCAN+rVV10. A barrier is its top over the starting state, so it leaves out the larger climb from any lower structure on the way. On a free path the rows of atoms needn't reverse in step, so its barrier depends on the cell's size. The main method is r²SCAN+rVV10. The other methods have only the saddle that is highest in the main one. Barriers have no measured values. The nearest checks against measurements follow, for r²SCAN+rVV10. The steepest slope of a uniform reversal's energy against its polarisation, on the route where it's least, against the coercive fields along c of (111) HfO2 films with Ce, Y or Zr: 7.7 times as large on 5 values (mark 50%). This missed our marks. Films switch by nuclei and moving walls."], "members": [{"member": "Al", "r²SCAN+rVV10": 42.3, "r²SCAN": 40.8, "PBEsol": 40.1, "LDA": 39.0, "HSE06": 39.4}, {"member": "Sc", "r²SCAN+rVV10": 49.1, "r²SCAN": 53.2, "PBEsol": 48.6, "LDA": 48.3, "HSE06": 58.9}, {"member": "Y", "r²SCAN+rVV10": 46.2, "r²SCAN": 50.4, "PBEsol": 45.5, "LDA": 44.9, "HSE06": 55.5}, {"member": "La", "r²SCAN+rVV10": 39.8, "r²SCAN": 44.4, "PBEsol": 40.1, "LDA": 38.8, "HSE06": 49.8}], "agreement": {"margin": 2.0, "all methods": {"on_each_member's_sign": {"agree": 4, "disagree": 0}, "on_each_pair's_order": {"agree": 5, "disagree": 1}}, "r²SCAN against r²SCAN+rVV10": {"on_each_member's_sign": {"agree": 4, "disagree": 0}, "on_each_pair's_order": {"agree": 5, "disagree": 1}, "mean_difference": 2.85, "mean_absolute_difference_as_percent_of_the_mean_size": 8.1, "mean_absolute_difference_in_changes_between_members_as_percent_of_their_mean_size": 57.9}, "PBEsol against r²SCAN+rVV10": {"on_each_member's_sign": {"agree": 4, "disagree": 0}, "on_each_pair's_order": {"agree": 5, "disagree": 0, "too_close_to_tell": 1}, "mean_difference": -0.775, "mean_absolute_difference_as_percent_of_the_mean_size": 2.1, "mean_absolute_difference_in_changes_between_members_as_percent_of_their_mean_size": 24.2}, "LDA against r²SCAN+rVV10": {"on_each_member's_sign": {"agree": 4, "disagree": 0}, "on_each_pair's_order": {"agree": 5, "disagree": 0, "too_close_to_tell": 1}, "mean_difference": -1.6, "mean_absolute_difference_as_percent_of_the_mean_size": 3.6, "mean_absolute_difference_in_changes_between_members_as_percent_of_their_mean_size": 24.5}, "HSE06 against r²SCAN+rVV10": {"on_each_member's_sign": {"agree": 4, "disagree": 0}, "on_each_pair's_order": {"agree": 5, "disagree": 1}, "mean_difference": 6.55, "mean_absolute_difference_as_percent_of_the_mean_size": 18.0, "mean_absolute_difference_in_changes_between_members_as_percent_of_their_mean_size": 123.3}}}, {"quantity": "the polarisation that reverses by the tetragonal structure, in μC/cm²", "methods_and_checks": ["DFT, from structures that the learned potential PET-MAD proposed. Each semilocal functional has its own relaxations, and any other method is a single point on those of r²SCAN+rVV10. The nearest checks against measurements follow, for r²SCAN+rVV10. The polarisation by the tetragonal route, against spontaneous ones inferred from Y-doped HfO2 films: 12% off on 3 values (mark 20%). This met our marks. That polarisation, against √3 times the remanent one of (111) HfO2 films with Ce, Y or Zr: 2.1 times as large on 5 values (mark 20%); the changes are 46% off; 2 of 2 go the right way. This missed our marks. A remanent value counts only the part of a film that is polar and switches."], "members": [{"member": "Al", "r²SCAN+rVV10": 45.8, "r²SCAN": 43.6, "PBEsol": 46.8, "LDA": 49.6}, {"member": "Sc", "r²SCAN+rVV10": 51.3, "r²SCAN": 49.6, "PBEsol": 51.9, "LDA": 53.8}, {"member": "Y", "r²SCAN+rVV10": 49.7, "r²SCAN": 47.9, "PBEsol": 50.3, "LDA": 52.2}, {"member": "La", "r²SCAN+rVV10": 48.2, "r²SCAN": 46.4, "PBEsol": 48.5, "LDA": 50.3}], "agreement": {"margin": 0.3, "all methods": {"on_each_member's_sign": {"agree": 4, "disagree": 0}, "on_each_pair's_order": {"agree": 6, "disagree": 0}}, "r²SCAN against r²SCAN+rVV10": {"on_each_member's_sign": {"agree": 4, "disagree": 0}, "on_each_pair's_order": {"agree": 6, "disagree": 0}, "mean_difference": -1.88, "mean_absolute_difference_as_percent_of_the_mean_size": 3.8, "mean_absolute_difference_in_changes_between_members_as_percent_of_their_mean_size": 8.3}, "PBEsol against r²SCAN+rVV10": {"on_each_member's_sign": {"agree": 4, "disagree": 0}, "on_each_pair's_order": {"agree": 6, "disagree": 0}, "mean_difference": 0.625, "mean_absolute_difference_as_percent_of_the_mean_size": 1.3, "mean_absolute_difference_in_changes_between_members_as_percent_of_their_mean_size": 11.7}, "LDA against r²SCAN+rVV10": {"on_each_member's_sign": {"agree": 4, "disagree": 0}, "on_each_pair's_order": {"agree": 6, "disagree": 0}, "mean_difference": 2.72, "mean_absolute_difference_as_percent_of_the_mean_size": 5.6, "mean_absolute_difference_in_changes_between_members_as_percent_of_their_mean_size": 28.3}}}, {"quantity": "the polarisation that reverses across the cation planes, in μC/cm²", "methods_and_checks": ["DFT, from structures that the learned potential PET-MAD proposed. Each semilocal functional has its own relaxations, and any other method is a single point on those of r²SCAN+rVV10. The nearest checks against measurements follow, for r²SCAN+rVV10. The polarisation by the tetragonal route, against spontaneous ones inferred from Y-doped HfO2 films: 12% off on 3 values (mark 20%). This met our marks. That polarisation, against √3 times the remanent one of (111) HfO2 films with Ce, Y or Zr: 2.1 times as large on 5 values (mark 20%); the changes are 46% off; 2 of 2 go the right way. This missed our marks. A remanent value counts only the part of a film that is polar and switches."], "members": [{"member": "Al", "r²SCAN+rVV10": 73.7, "r²SCAN": 75.3, "PBEsol": 72.8, "LDA": 72.2}, {"member": "Sc", "r²SCAN+rVV10": 66.1, "r²SCAN": 67.2, "PBEsol": 65.9, "LDA": 65.8}, {"member": "Y", "r²SCAN+rVV10": 66.1, "r²SCAN": 67.3, "PBEsol": 65.9, "LDA": 65.9}, {"member": "La", "r²SCAN+rVV10": 65.4, "r²SCAN": 66.9, "PBEsol": 65.8, "LDA": 65.5}], "agreement": {"margin": 0.3, "all methods": {"on_each_member's_sign": {"agree": 4, "disagree": 0}, "on_each_pair's_order": {"agree": 3, "disagree": 0, "too_close_to_tell": 3}}, "r²SCAN against r²SCAN+rVV10": {"on_each_member's_sign": {"agree": 4, "disagree": 0}, "on_each_pair's_order": {"agree": 4, "disagree": 0, "too_close_to_tell": 2}, "mean_difference": 1.35, "mean_absolute_difference_as_percent_of_the_mean_size": 2.0, "mean_absolute_difference_in_changes_between_members_as_percent_of_their_mean_size": 7.2}, "PBEsol against r²SCAN+rVV10": {"on_each_member's_sign": {"agree": 4, "disagree": 0}, "on_each_pair's_order": {"agree": 3, "disagree": 0, "too_close_to_tell": 3}, "mean_difference": -0.225, "mean_absolute_difference_as_percent_of_the_mean_size": 0.6, "mean_absolute_difference_in_changes_between_members_as_percent_of_their_mean_size": 15.7}, "LDA against r²SCAN+rVV10": {"on_each_member's_sign": {"agree": 4, "disagree": 0}, "on_each_pair's_order": {"agree": 4, "disagree": 0, "too_close_to_tell": 2}, "mean_difference": -0.475, "mean_absolute_difference_as_percent_of_the_mean_size": 0.8, "mean_absolute_difference_in_changes_between_members_as_percent_of_their_mean_size": 19.7}}}]}